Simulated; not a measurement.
{"formula": "C15H15BF4N2", "space_group": "P2_1", "property": "electric field gradients and quadrupole couplings", "method": {"name": "r²SCAN+rVV10", "program": "dft", "known_error": "In our tests on 74 crystals, 83 quadrupole couplings of various elements lay typically 10% from the measured ones, and within 25% four times in five, though small ones can be far off."}, "notes": ["The gradients are for atoms at rest. Vzz is the tensor's principal value of largest size. A coupling is the size of eQVzz/h, for the isotope's tabulated quadrupole moment Q (Stone, IAEA, INDC(NDS)-0833, 2021). A site's number counts its element's sites in the structure's order.", "Our tests had no ²H, and no ¹⁴N in a molecule. Where water or a CH₃, NH₃ or NH₄ group turns, a measured coupling is an average, and can be far smaller.", "The remaining notes are on the crystal's structure and ground state.", "In a crystal of molecules, the gap in r²SCAN+rVV10 was typically 35 to 45% narrower than by G₀W₀ in our tests."], "values": {"sites": {"C1": {"Vzz_1e21_V_per_m2": -2.79, "asymmetry": 0.57}, "C2": {"Vzz_1e21_V_per_m2": 2.97, "asymmetry": 0.25}, "C3": {"Vzz_1e21_V_per_m2": 4.07, "asymmetry": 0.15}, "C4": {"Vzz_1e21_V_per_m2": 3.04, "asymmetry": 0.21}, "C5": {"Vzz_1e21_V_per_m2": 2.02, "asymmetry": 0.28}, "C6": {"Vzz_1e21_V_per_m2": 2.84, "asymmetry": 0.12}, "C7": {"Vzz_1e21_V_per_m2": 4.25, "asymmetry": 0.11}, "C8": {"Vzz_1e21_V_per_m2": 2.83, "asymmetry": 0.42}, "C9": {"Vzz_1e21_V_per_m2": 3.17, "asymmetry": 0.15}, "C10": {"Vzz_1e21_V_per_m2": 3.02, "asymmetry": 0.11}, "C11": {"Vzz_1e21_V_per_m2": 3.84, "asymmetry": 0.14}, "C12": {"Vzz_1e21_V_per_m2": 2.2, "asymmetry": 0.76}, "C13": {"Vzz_1e21_V_per_m2": 3.21, "asymmetry": 0.37}, "C14": {"Vzz_1e21_V_per_m2": 3.13, "asymmetry": 0.63}, "C15": {"Vzz_1e21_V_per_m2": 2.88, "asymmetry": 0.13}, "H1": {"Vzz_1e21_V_per_m2": 2.69, "asymmetry": 0.08, "isotope": "2H", "quadrupole_coupling_size_MHz": 0.186, "highest_NQR_line_MHz": 0.143}, "H2": {"Vzz_1e21_V_per_m2": 2.69, "asymmetry": 0.1, "isotope": "2H", "quadrupole_coupling_size_MHz": 0.186, "highest_NQR_line_MHz": 0.144}, "H3": {"Vzz_1e21_V_per_m2": 2.84, "asymmetry": 0.05, "isotope": "2H", "quadrupole_coupling_size_MHz": 0.196, "highest_NQR_line_MHz": 0.15}, "H4": {"Vzz_1e21_V_per_m2": 2.81, "asymmetry": 0.08, "isotope": "2H", "quadrupole_coupling_size_MHz": 0.194, "highest_NQR_line_MHz": 0.149}, "H5": {"Vzz_1e21_V_per_m2": 2.82, "asymmetry": 0.07, "isotope": "2H", "quadrupole_coupling_size_MHz": 0.195, "highest_NQR_line_MHz": 0.15}, "H6": {"Vzz_1e21_V_per_m2": 2.79, "asymmetry": 0.06, "isotope": "2H", "quadrupole_coupling_size_MHz": 0.193, "highest_NQR_line_MHz": 0.148}, "H7": {"Vzz_1e21_V_per_m2": 2.79, "asymmetry": 0.09, "isotope": "2H", "quadrupole_coupling_size_MHz": 0.193, "highest_NQR_line_MHz": 0.149}, "H8": {"Vzz_1e21_V_per_m2": 1.62, "asymmetry": 0.04, "isotope": "2H", "quadrupole_coupling_size_MHz": 0.112, "highest_NQR_line_MHz": 0.085}, "H9": {"Vzz_1e21_V_per_m2": 2.77, "asymmetry": 0.08, "isotope": "2H", "quadrupole_coupling_size_MHz": 0.192, "highest_NQR_line_MHz": 0.148}, "H10": {"Vzz_1e21_V_per_m2": 2.86, "asymmetry": 0.05, "isotope": "2H", "quadrupole_coupling_size_MHz": 0.198, "highest_NQR_line_MHz": 0.151}, "H11": {"Vzz_1e21_V_per_m2": 2.82, "asymmetry": 0.08, "isotope": "2H", "quadrupole_coupling_size_MHz": 0.195, "highest_NQR_line_MHz": 0.15}, "H12": {"Vzz_1e21_V_per_m2": 2.82, "asymmetry": 0.08, "isotope": "2H", "quadrupole_coupling_size_MHz": 0.195, "highest_NQR_line_MHz": 0.15}, "H13": {"Vzz_1e21_V_per_m2": 2.81, "asymmetry": 0.05, "isotope": "2H", "quadrupole_coupling_size_MHz": 0.194, "highest_NQR_line_MHz": 0.148}, "H14": {"Vzz_1e21_V_per_m2": 2.88, "asymmetry": 0.06, "isotope": "2H", "quadrupole_coupling_size_MHz": 0.199, "highest_NQR_line_MHz": 0.152}, "H15": {"Vzz_1e21_V_per_m2": 2.92, "asymmetry": 0.07, "isotope": "2H", "quadrupole_coupling_size_MHz": 0.202, "highest_NQR_line_MHz": 0.155}, "B": {"Vzz_1e21_V_per_m2": -0.059, "asymmetry": 0.54, "Vzz_axis": "towards a neighbouring F", "isotope": "11B", "quadrupole_coupling_size_MHz": 0.058, "highest_NQR_line_MHz": 0.031}, "N1": {"Vzz_1e21_V_per_m2": -4.49, "asymmetry": 0.18, "isotope": "14N", "quadrupole_coupling_size_MHz": 2.22, "highest_NQR_line_MHz": 1.77}, "N2": {"Vzz_1e21_V_per_m2": -8.42, "asymmetry": 0.14, "isotope": "14N", "quadrupole_coupling_size_MHz": 4.16, "highest_NQR_line_MHz": 3.26}, "F1": {"Vzz_1e21_V_per_m2": 14.1, "asymmetry": 0.04}, "F2": {"Vzz_1e21_V_per_m2": 14.1, "asymmetry": 0.08}, "F3": {"Vzz_1e21_V_per_m2": 14.0, "asymmetry": 0.01}, "F4": {"Vzz_1e21_V_per_m2": 14.2, "asymmetry": 0.06}}}, "structure": {"cell": {"a": 6.195, "b": 11.294, "c": 9.631, "beta": 103.85}, "sites": [["C", "2a", 0.017, 0, 0.3548], ["C", "2a", 0.0618, 0.0463, 0.6058], ["C", "2a", 0.0779, 0.3671, 0.8538], ["C", "2a", 0.1385, 0.6105, 0.4307], ["C", "2a", 0.1446, 0.9894, 0.4969], ["C", "2a", 0.1776, 0.5637, 0.6792], ["C", "2a", 0.1854, 0.033, 0.1526], ["C", "2a", 0.1796, 0.0364, 0.7519], ["C", "2a", 0.2553, 0.6195, 0.571], ["C", "2a", 0.2485, 0.3073, 0.3859], ["C", "2a", 0.3298, 0.3598, 0.2797], ["C", "2a", 0.3513, 0.9248, 0.5393], ["C", "2a", 0.373, 0.9753, 0.7905], ["C", "2a", 0.3762, 0.3134, 0.5269], ["C", "2a", 0.4655, 0.9198, 0.6855], ["H", "2a", 0.0027, 0.3221, 0.9301], ["H", "2a", 0.0567, 0.0967, 0.1069], ["H", "2a", 0.0895, 0.2623, 0.3614], ["H", "2a", 0.1371, 0.3036, 0.7867], ["H", "2a", 0.1084, 0.0787, 0.8318], ["H", "2a", 0.2007, 0.6509, 0.3456], ["H", "2a", 0.2161, 0.4216, 0.9097], ["H", "2a", 0.2351, 0.8919, 0.2905], ["H", "2a", 0.2421, 0.9857, 0.0699], ["H", "2a", 0.2365, 0.3557, 0.1692], ["H", "2a", 0.2708, 0.5724, 0.7891], ["H", "2a", 0.3251, 0.0768, 0.2239], ["H", "2a", 0.3238, 0.2703, 0.6141], ["H", "2a", 0.4089, 0.6691, 0.5991], ["H", "2a", 0.4612, 0.9683, 0.9015], ["B", "2a", 0.3443, 0.7168, 0.025], ["N", "2a", 0.0947, 0.9435, 0.2379], ["N", "2a", 0.4316, 0.8701, 0.4374], ["F", "2a", 0.1827, 0.7698, 0.9148], ["F", "2a", 0.2451, 0.6213, 0.0799], ["F", "2a", 0.4212, 0.7995, 0.1346], ["F", "2a", 0.4783, 0.1774, 0.0294]], "relaxed_in": "r²SCAN+rVV10", "starting_structure": "a measured one from the Crystallography Open Database"}, "ground_state": {"method": "r²SCAN+rVV10", "program": "dft", "energy_above_hull_meV_per_atom": 155, "magnetic_order": "none"}, "notes_on_the_results": {"notes": ["By Löwdin's projections, B's p orbital along the axis of Vzz holds 0.52 electrons, and the two across it 0.51 each on average. These counts move charge from anions to cations, so they compare only between sites with like neighbours, and to about 0.03 electron. In our tests an imbalance of under 0.2 electron followed the gradient poorly.", "The remaining notes are on the crystal's structure and ground state.", "Its volume ends 6% smaller than in the measured structure from which it began. The calculation leaves out thermal and zero-point expansion."]}, "run_times": {"this_property": ["r²SCAN+rVV10 single point with electric field gradients (74 atoms, 60 k-points): 26 s on 16 vCPUs (AMD EPYC).", "r²SCAN+rVV10 single point (74 atoms, 60 k-points): 66 s on 16 vCPUs (Intel Xeon).", "Together these used 25 vCPU-minutes."]}}